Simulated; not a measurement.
{"formula": "KErP4O12", "space_group": "P2_1", "property": "band gap", "method": {"name": "HSE06, without phonons or spin–orbit coupling", "program": "our DFT code"}, "notes": ["Real 4f levels can lie within the gap, and absorb light below it.", "Coordinates of k are in the reciprocal axes of the conventional cell.", "The remaining notes are on the crystal's structure and ground state.", "Er is calculated as trivalent, with its 4f electrons held in the core, so their moment and levels are left out. Its PAW file is pslibrary's, regenerated with an added f projector that was set by agreement with VASP."], "caution": "The crystal's structure or ground state is in some doubt; see the notes after the results.", "values": {"band_gap_eV": 7.42, "gap_type": "indirect", "valence_top_at": "zone-boundary point k = (0.5, 0, −0.5)", "conduction_bottom_at": "Γ", "least_direct_gap_eV": 7.46, "least_direct_gap_at": "Γ"}, "structure": {"cell": {"a": 7.218, "b": 8.259, "c": 7.816, "beta": 91.58}, "sites": [["K", "2a", 0.2336, -0.0115, 0.2805], ["Er", "2a", 0.2623, 0.3031, 0.7569], ["P", "2a", 0.0627, 0.9281, 0.9062], ["P", "2a", 0.1135, 0.5551, 0.4019], ["P", "2a", 0.4024, 0.7189, 0.9047], ["P", "2a", 0.5036, 0.9549, 0.6197], ["O", "2a", 0.0216, 0.7103, 0.3542], ["O", "2a", 0.0341, 0.413, 0.28], ["O", "2a", 0.0776, 0.4008, 0.9606], ["O", "2a", 0.111, 0.4989, 0.5822], ["O", "2a", 0.1786, 0.0759, 0.9281], ["O", "2a", 0.1895, 0.7703, 0.8967], ["O", "2a", 0.3343, 0.0579, 0.6159], ["O", "2a", 0.3219, 0.5684, 0.3412], ["O", "2a", 0.4124, 0.5552, 0.8274], ["O", "2a", 0.4795, 0.7475, 0.0808], ["O", "2a", 0.4634, 0.3545, 0.5351], ["O", "2a", 0.4897, 0.344, 0.2139]], "relaxed_in": "r²SCAN", "starting_structure": "a measured one from the Crystallography Open Database"}, "ground_state": {"method": "r²SCAN", "program": "our DFT code", "energy_above_hull_meV_per_atom": 5, "band_gap_eV": 6.23, "magnetic_order_without_4f_moments": "none"}, "notes_on_the_results": {"notes": ["The remaining notes are on the crystal's structure and ground state.", "Its volume ends 5% smaller than in the measured structure from which it began, which is beyond the usual error.", "The crystal lies 5 meV per atom above another structure of this formula, a measured one (COD 1529787) in space group P2_1/c."], "on_the_method": {"known_error": "In our tests on 19 crystals other than halides to which it gave over 6 eV, HSE06 missed the measured gap, mostly an edge of absorption, by 0.65 eV on average, and was usually too narrow."}}, "run_times": {"this_property": ["Our DFT code, HSE06 single point with band energies (36 atoms, 16 k-points, bands at 4 k-points): 5.1 min on 16 vCPUs (AMD EPYC)."]}}